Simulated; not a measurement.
{"material": "amorphous C₆₂N₁₆Si₁₄H₈ at 2.370 g/cm³", "family": "covalent amorphous films", "design": {"base": "C", "second": "N", "second_percent": 16, "third": "Si", "third_percent": 14, "fourth": "H", "fourth_percent": 8, "packing": 76}, "nominal_atomic_percent": {"C": 62.0, "H": 8.0, "N": 16.0, "Si": 14.0}, "method": "One cell of this glass, which learned potentials quenched from the melt and DFT then relaxed. One cell's values scatter about the glass's. Springs hindered gas molecules from forming while it was hot, and where there is Si they also hinder any O from bonding to C or H. The density is an input. So fast a quench leaves far more dangling bonds than a real film has, and the composition may really crystallise or unmix. VASP then calculated the cells in r²SCAN+rVV10 at one k-point, without spin. A cell counts as relaxed if no force is over 0.15 eV/Å. A learned potential proposes how the ions follow a strain or a field, and directions in which it slides are pinned. That can leave one cell's modulus a fifth too high. The moduli are Voigt's averages, an upper bound. Neighbours are counted within 0.4 Å of the sum of their covalent radii but not across four-membered rings, and their means are over the atoms other than hydrogen. The mean bond length averages each kind of bond's median, and leaves out bonds to hydrogen. The formation energy is from the elements' crystals and molecules, whose runs had their own cutoff and k-meshes, with no correction. The electrons' responses are plain r²SCAN's. The spectrum is of independent electrons on a finer mesh, with the empty bands raised by HSE06's shift. The index is at 633 nm, from ε∞ in a finite field, with that spectrum's dispersion. A defect's absorption can pull a cell's index below √ε∞.", "check_against_measurements": {"summary": "Against measurements on deposited films, at their measured densities, this method's mean error, and its root-mean-square error in a change, were: Young's modulus 15% high and 31% (9 cases, and 4 with no value); index 31% high and 76% (10 cases, and 7 with no value); dielectric constant κ 4% low and 23% (13 cases, and 1 with no value). Over amorphous materials of all sorts, they were 1% high and 2% for 50 bond lengths, and 1% high and 13% for 53 coordination numbers. The index did no better than predicting no change. No formation energy or thermal conductivity was compared.", "properties": {"Young's modulus": {"bar": "missed, with an error in a change of 31%, against a bar of 22% and 143% for predicting no change", "least_change_taken_as_resolved": "37%"}, "dielectric constant κ": {"bar": "missed, with an error in a change of 23%, against a bar of 15% and 40% for predicting no change", "least_change_taken_as_resolved": "27%"}, "mean bond length": {"bar": "missed, with an error in a change of 2.7% among films, against a bar of 2% and 22% for predicting no change", "least_change_taken_as_resolved": "4%"}, "mean coordination number": {"bar": "missed, with an error in a change of 13% (15% among films), against a bar of 10% and 69% for predicting no change", "least_change_taken_as_resolved": "17%"}}, "failed": {"refractive index": "an error in a change of 76%, against a bar of 3.5% and 18% for predicting no change"}}, "atoms_in_the_cell": {"C": 67, "H": 8, "N": 18, "Si": 15}, "density_g_per_cm3": 2.37, "mean_coordination": 3.18, "mean_bond_length_angstrom": 1.571, "formation_energy_ev_per_atom": 0.145, "pressure_gpa": -0.4, "failures": ["It gave no elastic constants. The learned potential, which proposes the ions' moves, kept sliding into other minima."], "structure_from_the_learned_potential": {"cubic_cell_side_angstrom": 10.136, "positions_angstrom": {"C": [[0.344, 4.916, 0.638], [9.726, 7.282, 0.733], [5.788, 6.194, 8.144], [8.089, 9.616, 3.251], [6.757, 0.874, 4.991], [3.534, 3.483, 7.598], [3.609, 1.808, 2.588], [4.099, 1.729, 0.119], [4.415, 3.123, 0.678], [7.936, 0.492, 2.351], [7.876, 10.0, 4.647], [6.392, 7.032, 7.207], [5.209, 5.028, 7.695], [8.106, 5.534, 0.695], [3.132, 2.058, 7.713], [7.437, 7.504, 5.023], [0.01, 7.915, 9.684], [6.36, 8.4, 7.503], [4.668, 4.27, 9.953], [3.968, 3.922, 6.227], [4.467, 4.18, 8.517], [6.125, 5.425, 3.946], [7.512, 8.827, 5.439], [3.326, 3.382, 5.101], [2.21, 0.563, 0.999], [5.518, 0.207, 8.616], [5.824, 1.071, 7.496], [9.939, 5.107, 4.156], [7.855, 7.177, 3.694], [8.855, 8.146, 1.478], [5.244, 5.498, 0.274], [5.945, 5.503, 5.347], [4.331, 4.142, 2.966], [3.225, 4.14, 3.875], [6.354, 0.45, 6.352], [1.926, 1.092, 9.795], [0.459, 3.074, 8.933], [10.051, 3.572, 0.183], [0.747, 4.388, 3.47], [6.777, 9.26, 6.517], [0.166, 2.354, 0.903], [5.505, 6.6, 9.47], [9.562, 5.861, 0.827], [3.061, 2.018, 5.163], [2.181, 6.265, 5.533], [5.719, 8.917, 8.644], [7.492, 5.735, 3.31], [5.334, 0.791, 9.969], [2.997, 1.389, 3.812], [8.713, 9.237, 0.65], [5.435, 7.981, 9.704], [6.349, 1.908, 4.205], [2.125, 4.869, 3.318], [5.839, 5.581, 1.607], [5.039, 4.818, 6.283], [4.24, 8.753, 4.37], [4.312, 3.053, 2.096], [5.096, 5.383, 2.877], [3.382, 1.135, 1.337], [0.565, 1.621, 9.603], [1.322, 9.966, 1.948], [8.521, 4.613, 3.923], [6.708, 6.6, 5.891], [8.274, 8.219, 2.824], [3.037, 1.572, 9.124], [7.171, 5.662, 1.835], [2.951, 1.352, 6.494]], "H": [[5.589, 2.554, 4.619], [5.079, 8.304, 0.536], [8.068, 4.386, 4.892], [0.286, 10.063, 1.646], [5.198, 10.096, 0.524], [1.546, 8.893, 1.858], [1.399, 5.138, 0.696], [7.72, 6.17, 10.025]], "N": [[1.477, 9.363, 5.06], [4.191, 9.146, 5.507], [7.846, 3.781, 8.402], [8.572, 3.408, 3.106], [9.468, 9.142, 9.636], [7.181, 2.704, 0.947], [0.172, 1.469, 4.137], [4.292, 8.256, 3.244], [9.79, 0.122, 6.913], [0.395, 4.513, 6.812], [3.2, 6.576, 5.064], [2.31, 6.016, 2.661], [1.975, 5.947, 8.542], [10.105, 7.276, 6.716], [8.02, 0.2, 1.022], [8.024, 1.19, 8.797], [8.555, 2.437, 6.396], [1.908, 8.748, 7.512]], "Si": [[9.246, 1.087, 5.52], [2.743, 9.656, 6.308], [8.085, 3.827, 10.134], [0.39, 5.878, 5.804], [9.531, 0.458, 8.62], [1.475, 0.352, 3.755], [1.662, 4.395, 8.071], [0.525, 8.86, 6.397], [3.737, 6.618, 3.304], [7.097, 1.266, 0.061], [9.395, 3.492, 7.533], [7.313, 2.261, 7.643], [1.141, 7.333, 8.252], [0.013, 2.731, 2.881], [7.369, 2.272, 2.669]]}}, "structure_relaxed_by_dft": {"cubic_cell_side_angstrom": 10.136, "positions_angstrom": {"C": [[0.423, 4.948, 0.603], [9.723, 7.257, 0.736], [5.777, 6.203, 8.155], [8.058, 9.589, 3.249], [6.754, 0.858, 4.995], [3.578, 3.448, 7.592], [3.629, 1.839, 2.63], [4.107, 1.773, 0.149], [4.417, 3.16, 0.723], [7.938, 0.477, 2.365], [7.842, 9.973, 4.64], [6.383, 7.034, 7.219], [5.21, 5.029, 7.707], [8.135, 5.461, 0.706], [3.133, 2.052, 7.727], [7.404, 7.485, 5.015], [0.02, 7.88, 9.685], [6.334, 8.401, 7.516], [4.696, 4.285, 9.963], [3.989, 3.907, 6.224], [4.491, 4.161, 8.531], [6.086, 5.356, 3.931], [7.477, 8.794, 5.435], [3.333, 3.38, 5.102], [2.217, 0.591, 1.009], [5.453, 0.23, 8.608], [5.817, 1.074, 7.502], [9.946, 5.087, 4.146], [7.828, 7.138, 3.685], [8.834, 8.116, 1.472], [5.246, 5.529, 0.263], [5.908, 5.507, 5.359], [4.463, 4.23, 3.05], [3.259, 4.139, 3.863], [6.36, 0.446, 6.355], [1.932, 1.119, 9.815], [0.555, 3.072, 8.925], [0.198, 3.577, 0.166], [0.773, 4.374, 3.5], [6.75, 9.246, 6.515], [0.142, 2.385, 0.868], [5.475, 6.626, 9.47], [9.585, 5.827, 0.812], [3.013, 2.029, 5.182], [2.247, 6.243, 5.54], [5.655, 8.926, 8.64], [7.493, 5.674, 3.322], [5.309, 0.8, 9.973], [2.992, 1.395, 3.838], [8.717, 9.212, 0.647], [5.392, 8.012, 9.708], [6.339, 1.898, 4.216], [2.162, 4.84, 3.32], [5.84, 5.668, 1.604], [5.046, 4.822, 6.297], [4.178, 8.85, 4.342], [4.356, 3.111, 2.151], [5.058, 5.582, 2.857], [3.389, 1.183, 1.369], [0.561, 1.607, 9.55], [1.333, 9.967, 1.94], [8.511, 4.613, 3.929], [6.685, 6.584, 5.891], [8.24, 8.177, 2.823], [3.042, 1.624, 9.155], [7.175, 5.618, 1.836], [2.885, 1.362, 6.508]], "H": [[5.595, 2.564, 4.636], [5.029, 8.338, 0.542], [8.084, 4.367, 4.913], [0.297, 10.011, 1.622], [5.151, 10.107, 0.53], [1.615, 8.903, 1.877], [1.456, 5.284, 0.618], [7.731, 6.064, 10.013]], "N": [[1.466, 9.343, 5.055], [4.185, 9.163, 5.513], [7.891, 3.729, 8.439], [8.551, 3.4, 3.105], [9.467, 9.111, 9.625], [7.145, 2.657, 0.962], [0.153, 1.458, 4.145], [4.124, 8.416, 3.187], [9.765, 0.094, 6.903], [0.437, 4.494, 6.796], [3.21, 6.637, 5.011], [2.283, 6.008, 2.618], [2.046, 5.938, 8.474], [10.13, 7.243, 6.714], [8.092, 0.215, 1.022], [8.001, 1.13, 8.796], [8.586, 2.429, 6.431], [1.899, 8.746, 7.517]], "Si": [[9.222, 1.066, 5.521], [2.731, 9.657, 6.315], [7.991, 3.773, 0.02], [0.403, 5.867, 5.782], [9.524, 0.423, 8.609], [1.47, 0.342, 3.755], [1.747, 4.378, 8.013], [0.513, 8.839, 6.39], [3.667, 6.749, 3.209], [7.088, 1.199, 0.074], [9.428, 3.498, 7.543], [7.324, 2.216, 7.64], [1.166, 7.314, 8.251], [10.12, 2.738, 2.925], [7.339, 2.251, 2.701]]}}, "run_times": ["melt and quenches on learned NEPs in LAMMPS, and an anneal on PET-MAD-S 1.6, 6 runs (103 to 108 atoms): 2,994 to 4,985 s each on 4 vCPUs (AMD EPYC, Intel Xeon).", "r²SCAN+rVV10 relaxation in VASP, 5 runs (103 to 108 atoms): 191 to 1,094 s each on 16 vCPUs (AMD EPYC, Intel Xeon).", "r²SCAN response to a field in VASP, 2 runs (107 to 108 atoms): 2,849 to 2,909 s each on 16 vCPUs (AMD EPYC).", "a step, with no result, 2 runs: 6,232 to 10,564 s each on 16 vCPUs (AMD EPYC).", "r²SCAN+rVV10 force constants in VASP, 2 runs (107 to 108 atoms): 541 to 682 s each on 16 vCPUs (AMD EPYC).", "r²SCAN+rVV10 elastic constants in VASP, 4 runs (103 to 108 atoms): 604 to 955 s each on 16 vCPUs (AMD EPYC, Intel Xeon).", "HSE06 levels in VASP, 3 runs (107 to 108 atoms): 88 to 129 s each on 16 vCPUs (AMD EPYC).", "r²SCAN optical spectrum in VASP, 3 runs (107 to 108 atoms): 264 to 536 s each on 16 vCPUs (AMD EPYC, Intel Xeon).", "r²SCAN response to a field in VASP, with no result: 40 s on 16 vCPUs (Intel Xeon).", "r²SCAN+rVV10 elastic constants in VASP, with no result: 280 s on 16 vCPUs (AMD EPYC)."]}